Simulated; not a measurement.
{"formula": "LiSrScCl6", "space_group": "P-31c", "property": "effective masses", "method": {"name": "r²SCAN+rVV10 without spin–orbit coupling or phonons, as the bare bands' conductivity masses, averaged over each edge's carriers at 300 K", "program": "The DFT code and BoltzTraP2 26.3.1"}, "notes": ["A carrier's mass is the harmonic mean over directions.", "The distance to the next band is the least at one k-point, among the states within 0.1 eV of the edge.", "Coordinates of k are in the reciprocal axes of the conventional cell.", "The remaining notes are on the crystal's structure and ground state.", "The gap of a halide in r²SCAN+rVV10 is typically 25 to 35% too narrow, by our tests."], "caution": "Some of these results are doubtful; see the notes after them.", "values": {"electron_mass_mₑ": 16, "electron_masses_by_direction_mₑ": {"in the ab plane": 13, "along c": 27}, "electron_density_of_states_mass_mₑ": 20, "effective_density_of_conduction_states_at_300_K_per_cm3": 2.3e+21, "conduction_bottom_at": "M", "distance_to_the_next_conduction_band_eV": 0.0, "hole_mass_mₑ": 5.2, "hole_masses_by_direction_mₑ": {"in the ab plane": 16, "along c": 2.2}, "hole_density_of_states_mass_mₑ": 13, "effective_density_of_valence_states_at_300_K_per_cm3": 1.2e+21, "valence_top_at": "near k = (0.27, 0, 0)", "distance_to_the_next_valence_band_eV": 0.0}, "structure": {"cell": {"a": 6.485, "c": 12.416}, "sites": [["Li", "2c", "1/3", "2/3", 0.25], ["Sr", "2b", 0, 0, 0], ["Sc", "2d", "2/3", "1/3", 0.25], ["Cl", "12i", 0.0059, 0.3655, 0.6355]], "relaxed_in": "r²SCAN+rVV10", "starting_structure": "a calculated one from the Alexandria database"}, "ground_state": {"method": "r²SCAN+rVV10", "program": "dft", "energy_above_hull_meV_per_atom": 16, "magnetic_order": "none"}, "notes_on_the_results": {"on_the_method": {"known_error": "We have no test on bands as narrow as its electrons' and holes', whose masses depend strongly on the functional, and whose real carriers often hop as small polarons."}}, "run_times": {"this_property": ["r²SCAN+rVV10 single point with band energies, 5 runs (18 atoms, 32 k-points): from 16 s (bands at 24 k-points) to 29 s (bands at 320 k-points) on 16 vCPUs, summing to 1.8 min.", "r²SCAN+rVV10 single point with band energies (18 atoms, 32 k-points, bands at 1 k-point): 13 s on 4 vCPUs (Intel Xeon).", "BoltzTraP2, band interpolation and Boltzmann transport (18 atoms, 17 bands, 331 irreducible k-points): 7 s on 4 vCPUs (Intel Xeon).", "Together these used 30 vCPU-minutes."]}}